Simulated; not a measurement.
{"property": "adsorption energy", "adsorbate": "CO2", "adsorbate_name": "carbon dioxide", "adsorbate_formula": "CO2", "surface": "a free monolayer of WS₂", "series": ["Adsorption of oxidants on a free monolayer of WS₂, changing the oxidant", "Adsorption of CO2 on layered materials, changing the material"], "definition": "The energy of the slab with one adsorbate, less those of the relaxed clean slab and the free adsorbate, so that a negative one means binding. It has no zero-point, thermal or spin–orbit term.", "method": "Plane-wave PAW DFT, with a dipole correction and Gaussian smearing of 0.01 eV, extrapolated to none. r²SCAN+rVV10 relaxed the slabs at a cutoff of 570 eV with a shifted 2×2 mesh. rev-vdW-DF2, RPBE-D3, HSE06-D3 and ωB97M-V are self-consistent single points on those structures, at 510 eV (570 for ωB97M-V). D3 is the dftd3 library's, with zero damping for RPBE and Becke–Johnson damping for HSE06. The free adsorbate is in a box, at Γ. The DFT code's cutoffs are the middle of a smooth edge, and its single points have its search for lower electronic states. The slab's runs have no spin, and that with the adsorbate was tested for a magnetic state.", "slab": "The sheet has the bulk crystal's lattice, and one atom is held so that it can't drift. Its cell has 32 S and 16 W, and one adsorbate on one side, which is 0.72 per nm².", "search": "The learned potential PET-MAD with D3 proposed poses from 80 starts and 24 further moves. DFT took a few steps in 10 trials, and went on to relax 3. The search was for the whole molecule, and didn't look for its reactions, whose products may lie much lower. Starts were put in contact, so a barrier may lie between the gas and a structure here.", "known_errors": "Against 9 measured energies of hydrocarbons, N₂ and CO on graphite or graphene, r²SCAN+rVV10 passed our check. It missed them by 0.01 eV on average (3% of their mean), and changes between like cases by 0.02 eV (7%). The other methods' errors in the energies were 6% in rev-vdW-DF2 and 6% in RPBE-D3. No other layered crystal was checked, so this case counts as unchecked. In 76 adsorptions of molecules on silicon and, less often, its oxide and nitride, mostly weak ones, the mean differences from our values corrected to CCSD(T) were 8% (0.05 eV) for r²SCAN+rVV10, 10% for rev-vdW-DF2, 12% for ωB97M-V, 15% for RPBE-D3 and 17% for HSE06-D3. In 70 random cases, two searches that were at least as thorough as this one differed by over 0.05 eV in five (by up to 1.2 eV, or about 50%), and in a sixth only one of them found a minimum with the molecule whole. So a lower structure is missed in a few per cent or more. In 25 cases, 1.3 to 2 times the area moved the energy by 0.02 eV on average (1%), and 0.19 at most. In 27 cases on nine crystalline faces, a slab half as thick again moved it by 0.01 eV on average (1%) and 0.08 at most, but on rutile TiO₂(110) the thickness moved it by up to 0.3 eV (12%).", "adsorption_energy_eV": {"r²SCAN+rVV10": -0.18, "rev-vdW-DF2": -0.15, "RPBE-D3": -0.18, "HSE06-D3": -0.23, "ωB97M-V": -0.2}, "agreement": "The 5 functionals agree on the sign. They span 0.08 eV, or 44% of r²SCAN+rVV10's value.", "in_r²SCAN+rVV10": {"geometry": {"about": "A bond here is a distance within 0.4 Å of the sum of two covalent radii, or 0.3 Å with H.", "binding": "No atom of it is within bonding distance of the surface, and it has no ordinary hydrogen bond.", "pair_that_comes_nearest_to_a_bond_ang": {"adsorbate C to surface S": 3.42}, "height_of_its_lowest_O_over_the_outermost_S_ang": 3.03, "its_most_changed_bonds_free_and_adsorbed_ang": {"C–O": [[1.16, 1.161], [1.16, 1.161]]}, "largest_move_in_the_slab_but_for_H_ang": {"S": 0.01}, "shortest_distance_to_its_periodic_images_ang": 10.73}, "parts_of_the_energy_eV": {"straining_the_slab": 0.0, "straining_the_adsorbate": 0.0, "joining_the_two_in_those_shapes": -0.18}, "rVV10's_term_within_the_whole_eV": -0.12, "bader_charges_e": {"net_on_the_adsorbate's_atoms": -0.02}, "dipole_of_the_free_adsorbate_debye": 0.0, "shift_of_the_vacuum_level_on_adsorption_eV": -0.01, "vibrations": {"about": "Harmonic and unscaled. The slab is fixed. Modes against the surface are rough, and those under 100 cm⁻¹ aren't listed.", "free_per_cm": [2416, 1361, 668, 668], "adsorbed_per_cm": [2403, 1358, 659, 656], "change_of_zero_point_energy_on_adsorption_eV": 0.01}, "structure": {"about": "In Å, from the slab's nearest atom, with z along the outward normal.", "cell_ang": [[12.682, 0.0, 0.0], [-6.341, 10.983, 0.0], [0.0, 0.0, 20.0]], "adsorbate": ["O 1.36 0.79 3.03", "C 2.37 1.37 3.04", "O 3.37 1.95 3.05"], "nearest_atoms_of_the_slab": ["S 0.00 0.00 0.00", "S 1.59 2.75 0.00", "S 3.17 0.00 0.00", "S 4.76 2.75 0.00", "W 1.59 0.92 -1.56", "S -1.58 2.75 0.00", "S 1.59 -2.74 0.00", "S 3.17 5.49 0.00", "S 6.34 0.00 0.00", "W 3.18 3.66 -1.56"]}}, "orbital_levels_from_the_vacuum_eV": {"about": "A thin slab's edges differ from a thick crystal's, and may be those of either face. An empty level within 1.2 eV of the vacuum is left out.", "r²SCAN+rVV10": {"clean_slab_over_the_whole_zone": {"highest_filled": -5.95, "lowest_empty": -3.98}, "free_adsorbate": {"highest_filled": -9.39}, "clean_slab_on_the_mesh": {"highest_filled": -6.01, "lowest_empty": -3.9}, "with_the_adsorbate_on_the_mesh": {"highest_filled": -5.99, "lowest_empty": -3.89, "shares_of_those_on_the_adsorbate": [0.0, 0.0]}}, "HSE06": {"clean_slab_over_the_whole_zone": {"highest_filled": -6.12, "lowest_empty": -3.79}, "free_adsorbate": {"highest_filled": -10.29}, "clean_slab_on_the_mesh": {"highest_filled": -6.19, "lowest_empty": -3.69}, "with_the_adsorbate_on_the_mesh": {"highest_filled": -6.18, "lowest_empty": -3.69, "shares_of_those_on_the_adsorbate": [0.0, 0.0]}}}, "runs_below": "They are those on the slab with its adsorbate, and any that ran out of memory. The references' had like inputs, and are left out with their warnings. The first steps were stopped after six on purpose, which the DFT code can call a failure.", "run_times": ["search for poses with the learned potential PET-MAD-S 1.6.0 and D3 (51 atoms): 329 s on 16 vCPUs (AMD EPYC).", "r²SCAN+rVV10 first steps from several poses in the DFT code, 3 runs (51 atoms): 556 to 736 s each on 8 vCPUs (Intel Xeon).", "r²SCAN+rVV10 relaxation, 2 runs (51 atoms): 62 to 113 s each on 8 vCPUs (AMD EPYC, Intel Xeon).", "r²SCAN+rVV10 forces at displaced structures, for vibrations, in the DFT code (51 atoms): 731 s on 8 vCPUs (AMD EPYC).", "r²SCAN+rVV10 single point, 2 runs (51 atoms): 232 to 307 s each on 8 vCPUs (AMD EPYC).", "rev-vdW-DF2 and RPBE single points (51 atoms): 38 s on 8 vCPUs (AMD EPYC).", "HSE06 single point (51 atoms): 647 s on 8 vCPUs (AMD EPYC).", "ωB97M-V single point (51 atoms): 1,930 s on 8 vCPUs (AMD EPYC)."]}